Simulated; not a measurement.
{"formula": "Ti2Pd2SnGe", "space_group": "Pm", "property": "relaxed structure and formation energy", "method": {"name": "r²SCAN", "program": "dft", "known_error": "On alloys and other crystals with few anions or none in our tests, it missed measured formation enthalpies by 0.05 eV per atom and volumes by 1.5% on average. Its competing phases and elements may have used any of our builds. Put on one zero, their energies agreed within 0.13 meV per atom in nine of ten, but about one magnetic run in fifty ended in another state."}, "notes": ["A learned potential took the relaxation's first steps, and DFT finished it. No distortion of lower symmetry was looked for, except any that an order of spins or orbitals brings, so the crystal may be unstable against one.", "The values with spin–orbit coupling rest on a further run, with no atom moved. All the others leave it out.", "The hull is built from a list of measured and predicted phases of these elements, in the same method. Most of those were relaxed by a learned potential and then loosely by DFT, which in a few left the potential's cell as it was.", "In our tests the cohesive energies of 22 transition metals missed by 0.4 eV per atom on average, and a compound carries its elements' errors in proportion.", "A label such as Ti1 counts that element's sites, in the structure's order.", "Our list of phases has no other structure of this formula, so none was compared.", "In an intermetallic compound, boride, carbide or silicide of a transition metal, the gap in r²SCAN can be too wide as well as too narrow."], "caution": "Some of these results are doubtful; see the notes after them.", "structure": {"cell": {"a": 10.472, "b": 4.273, "c": 10.484, "beta": 109.5}, "sites": [["Ti", "1a", 0, 0, 0], ["Ti", "1a", 0.2423, 0, 0.7519], ["Ti", "1a", 0.4917, 0, 0.4865], ["Ti", "1a", 0.7481, 0, 0.2466], ["Ti", "1b", 0.1191, 0.5, 0.3636], ["Ti", "1b", 0.368, 0.5, 0.1218], ["Ti", "1b", 0.627, 0.5, 0.877], ["Ti", "1b", 0.8674, 0.5, 0.6207], ["Pd", "1a", 0.2411, 0, 0.9985], ["Pd", "1a", 0.4961, 0, 0.7466], ["Pd", "1a", 0.7373, 0, 0.4885], ["Pd", "1a", 0.9967, 0, 0.2406], ["Pd", "1b", 0.1187, 0.5, 0.6292], ["Pd", "1b", 0.3677, 0.5, 0.3621], ["Pd", "1b", 0.6287, 0.5, 0.1292], ["Pd", "1b", 0.8792, 0.5, 0.8793], ["Sn", "1a", 0.4962, 0, 0.9986], ["Sn", "1a", 0.7473, 0, 0.7461], ["Sn", "1a", 0.9949, 0, 0.495], ["Sn", "1b", 0.3686, 0.5, 0.6185], ["Ge", "1a", 0.2448, 0, 0.2452], ["Ge", "1b", 0.1217, 0.5, 0.8743], ["Ge", "1b", 0.6186, 0.5, 0.3699], ["Ge", "1b", 0.8725, 0.5, 0.1224]], "relaxed_in": "r²SCAN", "before_relaxation": {"source": "a calculated one from the Open Quantum Materials Database", "space_group": "Pm", "cell": {"a": 10.534, "b": 4.297, "c": 10.545, "beta": 109.48}, "sites": [["Ti", "1a", 0, 0, 0], ["Ti", "1a", 0.2432, 0, 0.7519], ["Ti", "1a", 0.4934, 0, 0.4875], ["Ti", "1a", 0.7487, 0, 0.2467], ["Ti", "1b", 0.1205, 0.5, 0.3639], ["Ti", "1b", 0.3681, 0.5, 0.1219], ["Ti", "1b", 0.6274, 0.5, 0.8775], ["Ti", "1b", 0.869, 0.5, 0.6213], ["Pd", "1a", 0.2408, 0, 0.9987], ["Pd", "1a", 0.4972, 0, 0.7474], ["Pd", "1a", 0.7391, 0, 0.4892], ["Pd", "1a", 0.9974, 0, 0.2404], ["Pd", "1b", 0.1199, 0.5, 0.6291], ["Pd", "1b", 0.3695, 0.5, 0.3626], ["Pd", "1b", 0.6286, 0.5, 0.1294], ["Pd", "1b", 0.8797, 0.5, 0.8796], ["Sn", "1a", 0.496, 0, 0.9989], ["Sn", "1a", 0.7481, 0, 0.7463], ["Sn", "1a", 0.9961, 0, 0.4947], ["Sn", "1b", 0.3698, 0.5, 0.6186], ["Ge", "1a", 0.2459, 0, 0.2459], ["Ge", "1b", 0.1221, 0.5, 0.874], ["Ge", "1b", 0.6203, 0.5, 0.3707], ["Ge", "1b", 0.8727, 0.5, 0.1226]]}}, "values": {"formation_energy_eV_per_atom": -0.638, "energy_above_hull_meV_per_atom": 47, "cohesive_energy_eV_per_atom": 4.76, "band_gap_eV": 0.62, "gap_is_direct": true, "least_direct_gap_eV": 0.62, "density_g_per_cm3": 7.51, "volume_Å3_per_atom": 18.43, "magnetic_order": "none", "formation_energy_with_spin_orbit_eV_per_atom": -0.638, "band_gap_with_spin_orbit_eV": 0.59, "least_direct_gap_with_spin_orbit_eV": 0.59, "dimensions_of_bonding": 3, "is_polar": true, "nearest_neighbours_Å": {"Ti–Pd": 2.52, "Pd–Ge": 2.56, "Pd–Sn": 2.63}, "neighbours": {"Ti1": "4 Pd (2 at 2.53 and 2 at 2.59 Å), 5 Ge (1 at 2.96, 2 at 3.01 and 2 at 3.02 Å) and 1 Sn at 3.06 Å", "Ti2": "4 Pd (1 at 2.59, 2 at 2.60 and 1 at 2.68 Å), 2 Ge at 2.98 Å and 4 Sn (1 at 3.03, 1 at 3.05 and 2 at 3.08 Å)", "Ti3 and Ti5": "4 Pd at 2.57 to 2.79 Å, 3 Ge at 2.95 to 2.99 Å and 3 Sn at 3.05 to 3.12 Å", "Ti4": "4 Pd (2 at 2.57, 1 at 2.58 and 1 at 2.63 Å), 2 Sn at 3.00 and 3.02 Å and 4 Ge (2 at 3.02 and 2 at 3.04 Å)", "Ti6": "4 Pd (1 at 2.52, 2 at 2.62 and 1 at 2.70 Å), 4 Ge (1 at 2.99, 2 at 3.00 and 1 at 3.02 Å) and 2 Sn at 3.03 Å", "Ti7": "4 Pd (1 at 2.63, 1 at 2.64 and 2 at 2.66 Å), 1 Ge at 2.97 Å and 5 Sn (2 at 3.03, 2 at 3.04 and 1 at 3.13 Å)", "Ti8": "4 Pd (1 at 2.60, 2 at 2.66 and 1 at 2.67 Å), 4 Sn (2 at 3.00 and 2 at 3.04 Å) and 2 Ge at 3.02 and 3.07 Å", "Pd1, Pd4 and Pd6": "4 Ti at 2.52 to 2.63 Å, 3 Ge at 2.57 to 2.60 Å and 1 Sn at 2.67 to 2.68 Å", "Pd2": "4 Sn (1 at 2.63 and 3 at 2.64 Å) and 4 Ti (2 at 2.66, 1 at 2.68 and 1 at 2.71 Å)", "Pd3, Pd7 and Pd8": "4 Ti at 2.57 to 2.70 Å, 2 Ge at 2.56 to 2.58 Å and 2 Sn at 2.66 to 2.68 Å", "Pd5": "1 Ge at 2.56 Å, 4 Ti (3 at 2.60 and 1 at 2.79 Å) and 3 Sn (2 at 2.65 and 1 at 2.66 Å)", "Sn1, Sn2, Sn3 and Sn4": "4 Pd at 2.63 to 2.68 Å and 6 Ti at 3.00 to 3.13 Å", "Ge1, Ge2, Ge3 and Ge4": "4 Pd at 2.56 to 2.60 Å and 6 Ti at 2.95 to 3.07 Å"}, "lowest_mixture_of_other_formulas": [{"formula": "TiPdGe", "space_group": "Pnma", "share_of_atoms": 0.5, "formation_energy_eV_per_atom": -0.735, "structure_is_from": "the Materials Project"}, {"formula": "TiPdSn", "space_group": "F-43m", "share_of_atoms": 0.5, "formation_energy_eV_per_atom": -0.635, "structure_is_from": "the Materials Project"}], "energy_above_that_mixture_meV_per_atom": 47}, "notes_on_the_results": {"notes": ["With a gap as narrow as this crystal's, r²SCAN can put the wrong valley lowest, as it does in Ge.", "The formation energy is relative to ω-Ti (lower in r²SCAN than its usual form), fcc Pd (ferromagnetic in r²SCAN, unlike the real metal; the moments lower that metal by about 10 meV per Pd atom), grey Sn and diamond Ge.", "No moments survive from a start with parallel spins.", "The band gap is direct, at Γ."]}, "run_times": {"relaxation_and_ground_state": ["The learned potential PET-MAD, first guess at the structure, which DFT may not use (24 atoms): 10 s on 4 vCPUs (AMD EPYC).", "r²SCAN single point, 3 runs (24 atoms): from 28 s (84 k-points) to 33 s (128 k-points) on 16 vCPUs, summing to 91 s.", "r²SCAN single point (24 atoms, 24 k-points): 23 s on 4 vCPUs (AMD EPYC).", "r²SCAN relaxation (24 atoms, 48 k-points, 4 steps): 38 s on 16 vCPUs (Intel Xeon).", "r²SCAN single point with band energies, 2 runs (24 atoms, 60 k-points): 21 s (bands at 20 k-points) and 46 s (bands at 116 k-points) on 16 vCPUs (AMD EPYC).", "r²SCAN+SOC single point with band energies (24 atoms, 24 k-points, bands at 13 k-points): 53 s on 16 vCPUs (AMD EPYC).", "Together these used 69 vCPU-minutes."]}}